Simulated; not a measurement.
{"formula": "Cu3GaV4O14", "space_group": "P1", "property": "surface energy and work function", "of": {"face": "(0 0 1)", "terminations": ["Cu, with O at 0.84 Å and O at 0.95 Å beneath it as cut", "Cu, with O at 0.84 Å and O at 1.11 Å beneath it as cut"]}, "method": {"name": "r²SCAN+U (U = 1 eV on V) on a slab", "program": "dft", "known_error": "In our r²SCAN tests on four faces of Fe and Ni, work functions were 0.25 to 1.0 eV too low, and Fe's mean surface energy matched measurement; other magnets' are untested. No slab in those tests had a U."}, "notes": ["The slab was started in the crystal's magnetic order, and no other was tried at the face.", "The surface stress is rough: in our test on one face of a metal, it went from 0.8 to 1.9 N/m with the mesh and the thickness.", "The moments are sizes, for each element's outermost atoms, however deep those lie. Each is within a sphere whose radius is about 0.4 of its atom's shortest bond, so a change in that bond at the face changes the value by that alone.", "The cut breaks 13.2 Cu–O (1.92 to 2.03 Å) bonds per nm², for the two new faces together.", "The slab's two sides differ, so its energy and stress are their means, and any pair of numbers is in the order of the terminations.", "With a U, the d or f electrons at a face may have several states, and no other was sought.", "The slab is bare and stoichiometric. A learned potential (PET-OMat) chose its cut and starting positions, from which r²SCAN+U relaxed it, with its middle held. A reconstruction may have been missed, and no other thickness was tried.", "The remaining notes are on the crystal's structure and ground state.", "r²SCAN binds monovalent Cu in oxides too weakly against divalent Cu and the metal, by about 0.1 eV for each Cu atom in our test against measurement. So it makes Cu₂O unstable against CuO and Cu, though the real one is stable.", "r²SCAN+U can choose the wrong magnetic order, or give one to a crystal that really has none."], "caution": "The crystal's structure or ground state is in some doubt; see the notes after the results.", "structure": {"cell": {"a": 5.477, "b": 5.555, "c": 10.065, "alpha": 104.14, "beta": 102.86, "gamma": 94.17}, "sites": [["Cu", "1a", 0, 0, 0], ["Cu", "1a", 0.1589, 0.867, 0.5048], ["Cu", "1a", 0.634, 0.6257, 0.5343], ["Ga", "1a", 0.801, 0.495, 0.0376], ["V", "1a", 0.3884, 0.7614, 0.221], ["V", "1a", 0.3914, 0.7104, 0.8055], ["V", "1a", 0.8562, 0.2403, 0.3058], ["V", "1a", 0.9061, 0.2364, 0.7251], ["O", "1a", 0.0563, 0.0823, 0.387], ["O", "1a", 0.0854, 0.7495, 0.1135], ["O", "1a", 0.249, 0.9233, 0.8932], ["O", "1a", 0.2063, 0.4161, 0.7661], ["O", "1a", 0.3764, 0.7093, 0.3784], ["O", "1a", 0.4126, 0.7769, 0.6486], ["O", "1a", 0.5471, 0.061, 0.2522], ["O", "1a", 0.5445, 0.548, 0.1339], ["O", "1a", 0.683, 0.7003, 0.9135], ["O", "1a", 0.6929, 0.3711, 0.6353], ["O", "1a", 0.8575, 0.5237, 0.4155], ["O", "1a", 0.8356, 0.2249, 0.8885], ["O", "1a", 0.9205, 0.9495, 0.623], ["O", "1a", 0.9429, 0.2753, 0.1531]], "relaxed_in": "r²SCAN+U (U = 1 eV on V)", "starting_structure": "a guess, made by putting other elements into another crystal's structure, and relaxing or resizing it with learned potentials", "slab": {"atoms": 44, "thickness_A": 18.9, "surface_cell": {"a": 5.48, "b": 5.56, "gamma": 94.2}}}, "values": {"mean_surface_energy_J_per_m2": 0.55, "work_function_eV": [5.83, 5.84], "mean_tensile_surface_stress_averaged_over_directions_N_per_m": -0.6, "outer_atoms_move_out_from_slab_middle_A": [{"Cu": -0.76}, {"Cu": -0.79}], "moment_within_spheres_of_topmost_atoms_μB": [{"Cu": 0.4}, {"Cu": 0.28}], "their_moment_within_spheres_in_the_crystal_μB": [{"Cu": 0.56}, {"Cu": 0.5}]}, "ground_state": {"method": "r²SCAN+U", "program": "dft", "energy_above_hull_meV_per_atom": 3, "magnetic_order": "ferromagnetic"}, "notes_on_the_results": {"notes": ["The remaining notes are on the crystal's structure and ground state.", "The crystal comes out as a metal with its U, which suits insulators: a U favours moments, and an order of charges or orbitals that would open a gap can be missed."]}, "run_times": {"this_property": ["The learned potential PET-OMat, first guess at the structure, which DFT may not use (22 atoms): 26 s on 4 vCPUs (AMD EPYC).", "The learned potential PET-OMat, screening and relaxations of candidate slabs, 3 runs (at most 96 atoms): from 7.3 min (1 face) to 12 min (14 faces) on 16 vCPUs (AMD EPYC), summing to 28 min.", "r²SCAN+U relaxation in a fixed cell, 3 runs (44 atoms, spin-polarised, cell with vacuum): from 2.0 min (28 k-points, 5 steps) to 4.5 min (49 k-points, 7 steps) on 16 vCPUs (AMD EPYC), summing to 9.2 min.", "r²SCAN+U single point, 6 runs (spin-polarised): from 2.3 min to 11 min (both of those: 44 atoms, 60 k-points, cell with vacuum) on 16 vCPUs, summing to 30 min.", "Together these used 18 vCPU-hours.", "These runs were for 3 cuts of its faces together."]}}